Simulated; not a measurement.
{"formula": "Ag5Au2Zn4", "space_group": "C2/m", "property": "relaxed structure and formation energy", "method": {"name": "r²SCAN", "program": "dft", "known_error": "On alloys and other crystals with few anions or none in our tests, it missed measured formation enthalpies by 0.05 eV per atom and volumes by 1.5% on average. Its competing phases and elements may have used any of our builds. Put on one zero, their energies agreed within 0.13 meV per atom in nine of ten, but about one magnetic run in fifty ended in another state."}, "notes": ["A learned potential took the relaxation's first steps, and DFT finished it. No distortion of lower symmetry was looked for, except any that an order of spins or orbitals brings, so the crystal may be unstable against one.", "The values with spin–orbit coupling rest on a further run, with no atom moved. All the others leave it out.", "The hull is built from a list of measured and predicted phases of these elements, in the same method. Most of those were relaxed by a learned potential and then loosely by DFT, which in a few left the potential's cell as it was.", "In our tests the cohesive energies of 22 transition metals missed by 0.4 eV per atom on average, and a compound carries its elements' errors in proportion.", "The states at the Fermi level are averaged over about 0.1 eV.", "A label such as Ag1 counts that element's sites, in the structure's order.", "The formation energy is relative to fcc Ag, fcc Au and hcp Zn.", "Our list of phases has no other structure of this formula, so none was compared."], "values": {"formation_energy_eV_per_atom": -0.088, "energy_above_hull_meV_per_atom": 27, "cohesive_energy_eV_per_atom": 2.55, "band_gap_eV": 0.0, "states_at_fermi_level_per_eV_per_atom": 0.24, "unenhanced_sommerfeld_coefficient_mJ_per_K2_per_mol_of_atoms": 0.56, "density_g_per_cm3": 11.2, "volume_Å3_per_atom": 16.1, "magnetic_order": "none", "formation_energy_with_spin_orbit_eV_per_atom": -0.092, "band_gap_with_spin_orbit_eV": 0.0, "states_at_fermi_level_with_spin_orbit_per_eV_per_atom": 0.24, "dimensions_of_bonding": 3, "is_polar": false, "nearest_neighbours_Å": {"Au–Zn": 2.67, "Zn–Zn": 2.7, "Ag–Zn": 2.72}, "neighbours": {"Ag1": "6 Zn (4 at 2.77 and 2 at 2.89 Å) and 6 Ag (4 at 2.85 and 2 at 2.94 Å) [cuboctahedron]", "Ag2": "6 Zn at 2.72 to 2.92 Å, 1 Au at 2.83 Å and 5 Ag (2 at 2.85, 2 at 2.88 and 1 at 2.94 Å) [cuboctahedron]", "Ag3": "4 Zn (2 at 2.72, 1 at 2.81 and 1 at 2.89 Å), 3 Ag (2 at 2.88 and 1 at 2.96 Å) and 5 Au (2 at 2.89, 1 at 2.92 and 2 at 2.94 Å) [cuboctahedron]", "Au": "5 Zn (2 at 2.67, 1 at 2.71 and 2 at 2.93 Å), 6 Ag at 2.83 to 2.94 Å and 1 Au at 2.96 Å [cuboctahedron]", "Zn1": "3 Zn (1 at 2.70 and 2 at 3.04 Å), 3 Au (1 at 2.71 and 2 at 2.93 Å) and 6 Ag (4 at 2.72, 1 at 2.81 and 1 at 2.89 Å) [cuboctahedron]", "Zn2": "2 Au at 2.67 Å, 3 Zn (1 at 2.70 and 2 at 3.04 Å) and 7 Ag at 2.75 to 2.92 Å [cuboctahedron]"}, "lowest_mixture_of_other_formulas": [{"formula": "AgAuZn2", "space_group": "Fm-3m", "share_of_atoms": 0.727, "formation_energy_eV_per_atom": -0.158, "structure_is_from": "the Materials Project"}, {"formula": "Ag", "share_of_atoms": 0.273}], "energy_above_that_mixture_meV_per_atom": 27}, "structure": {"cell": {"a": 9.205, "b": 4.047, "c": 9.694, "beta": 101.3}, "sites": [["Ag", "2a", 0, 0, 0], ["Ag", "4i", 0.2851, 0, 0.9062], ["Ag", "4i", 0.3584, 0, 0.5508], ["Au", "4i", 0.0782, 0, 0.6487], ["Zn", "4i", 0.1901, 0, 0.2755], ["Zn", "4i", 0.4447, 0, 0.1774]], "relaxed_in": "r²SCAN", "before_relaxation": {"source": "a calculated one from the Alexandria database", "space_group": "C2/m", "cell": {"a": 9.313, "b": 4.105, "c": 9.819, "beta": 101.61}, "sites": [["Ag", "2a", 0, 0, 0], ["Ag", "4i", 0.2839, 0, 0.9062], ["Ag", "4i", 0.359, 0, 0.5506], ["Au", "4i", 0.0792, 0, 0.6475], ["Zn", "4i", 0.1888, 0, 0.2748], ["Zn", "4i", 0.4454, 0, 0.1777]]}}, "notes_on_the_results": {"notes": ["The relaxed crystal is itself among the listed phases, one from Alexandria.", "No lower state came from starting with parallel spins."]}, "run_times": {"relaxation_and_ground_state": ["The learned potential PET-MAD, first guess at the structure, which DFT may not use (11 atoms): 18 s on 4 vCPUs (AMD EPYC).", "r²SCAN single point, 2 runs (11 atoms): 13 s (180 k-points, light settings) and 15 s (60 k-points, spin-polarised) on 4 vCPUs (AMD EPYC).", "r²SCAN single point, 3 runs (11 atoms): from 8 s (180 k-points, spin-polarised, light settings) to 16 s (576 k-points) on 16 vCPUs (AMD EPYC), summing to 32 s.", "r²SCAN relaxation, 2 runs (11 atoms, 8 steps): 18 s (240 k-points) and 44 s (576 k-points) on 16 vCPUs (AMD EPYC).", "r²SCAN single point with band energies (11 atoms, 288 k-points, bands at 368 k-points): 25 s on 16 vCPUs (AMD EPYC).", "r²SCAN single point with density of states (11 atoms, 120 k-points, 960-point k-mesh for the density of states): 17 s on 16 vCPUs (AMD EPYC).", "r²SCAN+SOC single point with density of states (11 atoms, 120 k-points, 960-point k-mesh for the density of states): 51 s on 16 vCPUs (AMD EPYC).", "Together these used 53 vCPU-minutes."]}}